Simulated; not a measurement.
{"formula": "Pb3Se2I2", "space_group": "C2/m", "property": "effective masses", "method": {"name": "r²SCAN+rVV10 without spin–orbit coupling or phonons, as the bare bands' conductivity masses, averaged over each edge's carriers at 300 K", "program": "The DFT code and BoltzTraP2 26.3.1", "known_error": "Without spin–orbit coupling, masses in compounds of Tl, Pb, Bi, Po or At can be far off, and in our tests on two lead chalcogenides were about four times the measured ones or more."}, "notes": ["A carrier's mass is the harmonic mean over directions.", "The distance to the next band is the least at one k-point, among the states within 0.1 eV of the edge.", "Spin–orbit coupling on its heavy atoms can change the masses markedly.", "Coordinates of k are in the reciprocal axes of the conventional cell.", "The remaining notes are on the crystal's structure and ground state.", "Without spin–orbit coupling, the gap in r²SCAN+rVV10 of a compound of Pb, Bi or Po can be far wider than the real one, as it is in PbTe and Bi₂Te₃.", "With spin–orbit coupling a gap in r²SCAN+rVV10 is usually too narrow, so it needn't be nearer the real one than the gap without."], "values": {"electron_mass_mₑ": 0.34, "electron_masses_by_direction_mₑ": {"along b": 0.21, "at 4° from [101]": 0.35, "at 27° from c": 0.9}, "electron_density_of_states_mass_mₑ": 0.55, "effective_density_of_conduction_states_at_300_K_per_cm3": 1e+19, "conduction_bottom_at": "near k = (0.83, 0, 0.1)", "distance_to_the_next_conduction_band_eV": 0.53, "hole_mass_mₑ": 0.43, "hole_masses_by_direction_mₑ": {"along b": 0.21, "normal to the bc plane": 0.79, "along c": 1.1}, "hole_density_of_states_mass_mₑ": 0.81, "effective_density_of_valence_states_at_300_K_per_cm3": 1.8e+19, "valence_top_at": "near k = (0.83, 0, 0.1)", "distance_to_the_next_valence_band_eV": 0.59}, "structure": {"cell": {"a": 14.441, "b": 4.365, "c": 8.04, "beta": 98.47}, "sites": [["Pb", "2a", 0, 0, 0], ["Pb", "4i", 0.245, 0, 0.7765], ["Se", "4i", 0.3691, 0, 0.0952], ["I", "4i", 0.1147, 0, 0.376]], "relaxed_in": "r²SCAN+rVV10", "starting_structure": "a calculated one from the Alexandria database"}, "ground_state": {"method": "r²SCAN+rVV10", "program": "dft", "energy_above_hull_meV_per_atom": 26, "magnetic_order": "none"}, "run_times": {"this_property": ["r²SCAN+rVV10 single point with band energies, 2 runs (7 atoms, 48 k-points): 13 s (bands at 2 k-points) and 25 s (bands at 58 k-points) on 4 vCPUs (Intel Xeon).", "r²SCAN+rVV10 single point with band energies, 5 runs (7 atoms, 48 k-points): from 10 s (bands at 140 k-points) to 21 s (bands at 250 k-points) on 16 vCPUs (Intel Xeon), summing to 84 s.", "BoltzTraP2, band interpolation and Boltzmann transport (7 atoms, 2 bands, 687 irreducible k-points): 32 s on 4 vCPUs (AMD EPYC).", "Together these used 27 vCPU-minutes."]}}